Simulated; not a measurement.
{"material": "amorphous La₀.₉Nb₀.₁O₁.₆ on GaN", "family": "amorphous insulators on GaN and silicon carbide", "design": {"channel": "GaN", "host": "La", "guest": "Nb", "share": 0.1, "nitrogen": 0}, "what": "one cell of amorphous La₀.₉Nb₀.₁O₁.₆", "formula": "La32Nb4O58", "method": "Quenched from the melt with the learned potential PET-MAD, which also gave the vibrations, and relaxed with its cell in r²SCAN (our DFT code). The gap with vibrations is from one snapshot, so its difference from the gap at rest is noisy. A gap is at Γ. It passes over one filled level for every 20 anions, and up to as many empty ones that are spread over fewer than ten atoms. The optical permittivity is from r²SCAN in VASP.", "check_against_measurements": {"summary": "Barriers for holes were compared with 18 photoemission values from three groups, mostly of simple oxides on GaN. A change of insulator within one group's values was 0.63 eV off, against 1.03 eV for predicting no change, but among the metal oxides alone it was hardly better than predicting no change. Barriers for electrons failed the same check (1.6 eV off, no better than no change), and oxynitrides, the interface's own dipole and the other properties are unchecked.", "properties": {"barrier for holes": {"bar": "missed, with an error in a change of 0.63 eV, where 0.5 was allowed and predicting no change gives 1.03", "least_change_taken_as_resolved": "0.65 eV"}}, "failed": {"barrier for electrons": "an error in a change of 1.63 eV, against a bar of 0.50 and 1.60 for predicting no change"}}, "known_limit": "Against 12 measured cases on GaN and SiC, ten of this method's conduction edges were within about 0.8 eV, as often high as low. MgO's was about 3 eV too low, and that of an oxide of Al and Ti 1.5 eV too high. So a change in the barrier for electrons between insulators was no better than predicting none.", "caveats": ["By our own rule, a cell is partly crystallised if its cations' strongest Bragg peak is over half a perfect crystal's. Glassy ones have 0.15 to 0.4 of it, and some lie between.", "The hybrid's gaps of these glasses can miss those of real films by about 2 eV either way. Silica's is 9.9 eV against a measured 8.9 (Afanas'ev and Stesmans, 2000), and MgO's barriers on GaN are 2.3 eV for holes and 0.1 for electrons, against a measured 1.2 and 2.8 (Supardan and colleagues, 2019)."], "quench_ps": 14.4, "partly_crystallised": false, "density_g_cm3": 6.073, "optical_permittivity_zz": 4.278, "gap_ev": {"r2scan": 3.472, "hse06": 4.5, "dielectric_dependent_pbe0": 5.111, "dielectric_dependent_pbe0_with_vibrations": 4.817}, "cations": {"La": {"anions_around": 6.844, "median_bond_angstrom": 2.489}, "Nb": {"anions_around": 5.5, "median_bond_angstrom": 1.981}}, "largest_force_left_ev_angstrom": 0.059, "structure_from_learned_potential": {"lattice_angstrom": [[11.669, 0.0, 0.0], [0.0, 11.669, 0.0], [0.0, 0.0, 11.669]], "sites_fractional": [["O", 0.3178, 0.6919, 0.469], ["La", 0.9717, 0.8674, 0.1008], ["Nb", 0.4721, 0.8828, 0.1073], ["O", 0.1949, 0.6838, 0.7767], ["La", 0.143, 0.3712, 0.3924], ["O", 0.9551, 0.5687, 0.7919], ["O", 0.5435, 0.0449, 0.414], ["O", 0.4741, 0.0019, 0.0011], ["La", 0.9645, 0.5696, 0.1775], ["O", 0.7693, 0.9096, 0.4476], ["La", 0.4074, 0.8727, 0.3949], ["La", 0.2927, 0.5666, 0.6415], ["La", 0.4389, 0.2288, 0.3803], ["O", 0.5736, 0.7765, 0.0154], ["O", 0.599, 0.344, 0.4228], ["La", 0.8132, 0.1748, 0.7664], ["O", 0.8252, 0.4509, 0.5122], ["La", 0.2389, 0.0853, 0.6162], ["Nb", 0.3018, 0.3322, 0.8323], ["O", 0.0215, 0.144, 0.6814], ["O", 0.2422, 0.1919, 0.4522], ["O", 0.1387, 0.9231, 0.7275], ["O", 0.6268, 0.1521, 0.1312], ["O", 0.3507, 0.8003, 0.0047], ["La", 0.792, 0.6993, 0.4713], ["O", 0.4293, 0.7402, 0.2367], ["La", 0.3145, 0.8666, 0.8097], ["La", 0.0685, 0.0595, 0.8685], ["La", 0.5704, 0.3452, 0.0779], ["O", 0.565, 0.7778, 0.5164], ["O", 0.9768, 0.3868, 0.28], ["Nb", 0.7598, 0.1384, 0.0413], ["O", 0.3813, 0.4684, 0.8122], ["La", 0.6263, 0.9817, 0.5904], ["La", 0.1124, 0.7126, 0.4262], ["O", 0.6294, 0.8254, 0.7401], ["La", 0.2964, 0.4158, 0.1614], ["O", 0.6695, 0.5919, 0.3516], ["O", 0.5917, 0.8934, 0.2157], ["La", 0.9739, 0.4373, 0.6479], ["O", 0.9118, 0.162, 0.9549], ["O", 0.3499, 0.9603, 0.2016], ["O", 0.1068, 0.0477, 0.0808], ["O", 0.3397, 0.4116, 0.3697], ["La", 0.6489, 0.4035, 0.6108], ["La", 0.9481, 0.9844, 0.5404], ["O", 0.8314, 0.2031, 0.1796], ["O", 0.6204, 0.5265, 0.9623], ["O", 0.1638, 0.5567, 0.2592], ["O", 0.6937, 0.0585, 0.8962], ["O", 0.9632, 0.0557, 0.3589], ["La", 0.7211, 0.0238, 0.2919], ["O", 0.2055, 0.3129, 0.9682], ["La", 0.1476, 0.0419, 0.3015], ["La", 0.466, 0.5691, 0.3736], ["O", 0.6278, 0.1919, 0.6766], ["O", 0.9429, 0.893, 0.8967], ["O", 0.351, 0.2362, 0.7141], ["O", 0.1071, 0.8361, 0.2568], ["O", 0.7007, 0.6113, 0.6634], ["O", 0.2727, 0.0656, 0.8727], ["O", 0.8083, 0.3736, 0.7413], ["O", 0.7656, 0.4767, 0.1493], ["La", 0.7331, 0.8636, 0.9189], ["La", 0.2387, 0.7224, 0.1533], ["O", 0.8224, 0.7257, 0.0715], ["La", 0.4503, 0.6176, 0.9426], ["La", 0.501, 0.1219, 0.8206], ["La", 0.7774, 0.3918, 0.328], ["O", 0.4214, 0.9886, 0.6795], ["La", 0.0137, 0.7644, 0.7565], ["O", 0.7183, 0.2824, 0.9559], ["O", 0.4832, 0.5055, 0.1677], ["O", 0.4281, 0.2698, 0.9379], ["La", 0.3077, 0.125, 0.0648], ["O", 0.1179, 0.5261, 0.5306], ["O", 0.4193, 0.2539, 0.1875], ["La", 0.6591, 0.6482, 0.1569], ["O", 0.9806, 0.4388, 0.0176], ["O", 0.8047, 0.0055, 0.6665], ["O", 0.179, 0.248, 0.2203], ["O", 0.1728, 0.4066, 0.7502], ["O", 0.0706, 0.6961, 0.0395], ["La", 0.1216, 0.5349, 0.9149], ["O", 0.2275, 0.9436, 0.4612], ["O", 0.2824, 0.5607, 0.0281], ["La", 0.8038, 0.4729, 0.9197], ["O", 0.4319, 0.6989, 0.7501], ["O", 0.4961, 0.5499, 0.5843], ["Nb", 0.5667, 0.697, 0.655], ["O", 0.9292, 0.6638, 0.3449], ["O", 0.9707, 0.7786, 0.5623], ["La", 0.0115, 0.2599, 0.1131], ["O", 0.7942, 0.9803, 0.0938]]}, "structure_after_r2scan": {"lattice_angstrom": [[12.076, -0.053, -0.155], [-0.053, 10.904, -0.174], [-0.155, -0.174, 11.933]], "sites_fractional": [["O", 0.3009, 0.7406, 0.5727], ["La", 0.9729, 0.8934, 0.0743], ["Nb", 0.4712, 0.8901, 0.0755], ["O", 0.1835, 0.684, 0.7779], ["La", 0.1248, 0.3764, 0.3851], ["O", 0.9702, 0.5475, 0.7918], ["O", 0.5621, 0.0437, 0.4003], ["O", 0.4837, 0.0344, 0.0022], ["La", 0.969, 0.5821, 0.1748], ["O", 0.7946, 0.9336, 0.4367], ["La", 0.3804, 0.8922, 0.4476], ["La", 0.2972, 0.549, 0.6347], ["La", 0.4607, 0.2279, 0.3676], ["O", 0.57, 0.777, 0.99], ["O", 0.6089, 0.3621, 0.4225], ["La", 0.7972, 0.1639, 0.7819], ["O", 0.821, 0.4637, 0.523], ["La", 0.233, 0.1232, 0.6], ["Nb", 0.2959, 0.3005, 0.8319], ["O", 0.9646, 0.1713, 0.6875], ["O", 0.315, 0.106, 0.4227], ["O", 0.12, 0.9513, 0.7107], ["O", 0.6799, 0.1753, 0.1682], ["O", 0.3558, 0.8019, 0.9908], ["La", 0.8048, 0.6992, 0.4806], ["O", 0.343, 0.7226, 0.3297], ["La", 0.2977, 0.8524, 0.7601], ["La", 0.0762, 0.0921, 0.8511], ["La", 0.5772, 0.3387, 0.0723], ["O", 0.562, 0.7794, 0.5175], ["O", 0.9677, 0.3766, 0.2707], ["Nb", 0.7769, 0.1203, 0.0474], ["O", 0.3123, 0.4727, 0.8247], ["La", 0.6468, 0.9853, 0.5706], ["La", 0.1146, 0.7198, 0.4299], ["O", 0.5779, 0.8731, 0.7365], ["La", 0.3066, 0.4352, 0.1878], ["O", 0.6821, 0.6125, 0.3419], ["O", 0.5639, 0.8511, 0.2036], ["La", 0.9723, 0.3968, 0.6522], ["O", 0.9112, 0.1491, 0.9571], ["O", 0.3488, 0.9502, 0.1732], ["O", 0.1171, 0.0453, 0.0525], ["O", 0.3465, 0.4205, 0.3868], ["La", 0.6542, 0.4029, 0.6134], ["La", 0.9606, 0.0008, 0.5558], ["O", 0.8921, 0.1059, 0.17], ["O", 0.6162, 0.5154, 0.9634], ["O", 0.1486, 0.5594, 0.2614], ["O", 0.6926, 0.0497, 0.9078], ["O", 0.0795, 0.1773, 0.4608], ["La", 0.7007, 0.9914, 0.2746], ["O", 0.2027, 0.3022, 0.9723], ["La", 0.1509, 0.048, 0.3121], ["La", 0.4914, 0.5833, 0.3804], ["O", 0.6267, 0.1812, 0.6704], ["O", 0.9454, 0.9004, 0.8827], ["O", 0.3745, 0.2556, 0.6974], ["O", 0.085, 0.8476, 0.2481], ["O", 0.6928, 0.6503, 0.7043], ["O", 0.2839, 0.097, 0.8479], ["O", 0.799, 0.3723, 0.7438], ["O", 0.7687, 0.4764, 0.1492], ["La", 0.7313, 0.8428, 0.8879], ["La", 0.2368, 0.7512, 0.1549], ["O", 0.8179, 0.6918, 0.0132], ["La", 0.4417, 0.6011, 0.9419], ["La", 0.4936, 0.1046, 0.7987], ["La", 0.7788, 0.4105, 0.3293], ["O", 0.388, 0.9914, 0.6395], ["La", 0.0064, 0.7577, 0.7529], ["O", 0.7325, 0.2741, 0.9717], ["O", 0.4961, 0.5252, 0.1735], ["O", 0.4342, 0.276, 0.9262], ["La", 0.306, 0.1306, 0.0603], ["O", 0.1213, 0.5113, 0.5431], ["O", 0.4255, 0.2588, 0.1784], ["La", 0.6655, 0.6553, 0.1375], ["O", 0.9847, 0.4395, 0.02], ["O", 0.8084, 0.9692, 0.6745], ["O", 0.1865, 0.248, 0.224], ["O", 0.1584, 0.2942, 0.7424], ["O", 0.0747, 0.7033, 0.0385], ["La", 0.1306, 0.5334, 0.921], ["O", 0.166, 0.9282, 0.4667], ["O", 0.2832, 0.5696, 0.0479], ["La", 0.8096, 0.4834, 0.9246], ["O", 0.4334, 0.6832, 0.7613], ["O", 0.5043, 0.551, 0.5867], ["Nb", 0.5553, 0.7105, 0.6644], ["O", 0.9278, 0.6471, 0.3552], ["O", 0.973, 0.7799, 0.5619], ["La", 0.0227, 0.2559, 0.1083], ["O", 0.7651, 0.94, 0.0793]]}, "run_times": ["r²SCAN and HSE06 on the channel's crystal in our DFT code (4 atoms): 11 s on 16 vCPUs (Intel Xeon).", "melt, quench and vibrations of the glass with PET-MAD, 6 runs (94 atoms): 1,575 to 2,378 s each on 4 vCPUs (AMD EPYC).", "r²SCAN relaxation of the glass in our DFT code, 6 runs (94 atoms): 323 to 930 s each on 16 vCPUs (Intel Xeon).", "levels of the glass in our DFT code, once with HSE06 and twice with dielectric-dependent PBE0, 6 runs (94 atoms): 277 to 584 s each on 16 vCPUs (AMD EPYC, Intel Xeon).", "melt and quench of the insulator on the channel with PET-MAD, 10 runs (276 atoms): 1,076 to 1,831 s each on 16 vCPUs (AMD EPYC).", "r²SCAN relaxation of the stack in our DFT code, 10 runs (366 atoms): 473 to 1,380 s each on 16 vCPUs (AMD EPYC, Intel Xeon)."]}